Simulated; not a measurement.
{"formula": "Sc2Ir4GaSi3", "space_group": "P-4m2", "property": "relaxed structure and formation energy", "method": {"name": "r²SCAN", "program": "our DFT code", "known_error": "On alloys and other crystals with few anions or none in our tests, it missed measured formation enthalpies by 0.05 eV per atom and volumes by 1.5% on average. Its competing phases and elements may have used any of our builds. Put on one zero, their energies agreed within 0.13 meV per atom in nine of ten, but about one magnetic run in fifty ended in another state."}, "notes": ["A learned potential took the relaxation's first steps, and DFT finished it. No distortion of lower symmetry was looked for, except any that an order of spins or orbitals brings, so the crystal may be unstable against one.", "The values with spin–orbit coupling rest on a further run, with no atom moved. All the others leave it out. In our tests on six compounds, our DFT code and VASP differed by 0.01 eV per atom on average in the coupling's effect on the formation energy.", "The hull is built from a list of measured and predicted phases of these elements, in the same method. Most of those were relaxed by a learned potential and then loosely by DFT, which in a few left the potential's cell as it was.", "In our tests the cohesive energies of 22 transition metals missed by 0.4 eV per atom on average, and a compound carries its elements' errors in proportion.", "The states at the Fermi level are averaged over about 0.1 eV.", "A label such as Ir1 counts that element's sites, in the structure's order.", "The formation energy is relative to hcp Sc (ferromagnetic in r²SCAN, unlike the real metal; the moments lower that metal by about 40 meV per Sc atom), fcc Ir, α-Ga and diamond Si.", "Our list of phases has no other structure of this formula, so none was compared."], "values": {"formation_energy_eV_per_atom": -0.962, "energy_above_hull_meV_per_atom": 73, "cohesive_energy_eV_per_atom": 6.3, "band_gap_eV": 0.0, "states_at_fermi_level_per_eV_per_atom": 0.59, "unenhanced_sommerfeld_coefficient_mJ_per_K2_per_mol_of_atoms": 1.38, "density_g_per_cm3": 10.47, "volume_Å3_per_atom": 16.06, "magnetic_order": "none", "formation_energy_with_spin_orbit_eV_per_atom": -0.949, "band_gap_with_spin_orbit_eV": 0.0, "states_at_fermi_level_with_spin_orbit_per_eV_per_atom": 0.52, "dimensions_of_bonding": 3, "is_polar": false, "nearest_neighbours_Å": {"Ir–Si": 2.29, "Ir–Ga": 2.44, "Sc–Ir": 3.06}, "neighbours": {"Sc": "8 Ir (4 at 3.06 and 4 at 3.18 Å), 6 Si (4 at 3.08 and 2 at 3.21 Å) and 2 Ga at 3.21 Å", "Ir1 and Ir2": "4 Si at 2.39 Å, 4 Ir at 2.85 Å and 4 Sc at 3.18 Å [distorted cuboctahedron]", "Ir3": "3 Si (1 at 2.29 and 2 at 2.44 Å), 2 Ga at 2.44 Å and 4 Sc at 3.06 Å", "Ga": "4 Ir at 2.44 Å, 4 Si at 2.85 Å and 4 Sc at 3.21 Å [distorted cuboctahedron]", "Si1": "4 Ir at 2.44 Å, 4 Ga at 2.85 Å and 4 Sc at 3.21 Å [distorted cuboctahedron]", "Si2": "5 Ir (1 at 2.29 and 4 at 2.39 Å) and 4 Sc at 3.08 Å"}, "shortest_distances_of_other_pairs_Å": {"Si–Si": 3.83}, "lowest_mixture_of_other_formulas": [{"formula": "Sc4Ir7Si6", "space_group": "Im-3m", "share_of_atoms": 0.85, "formation_energy_eV_per_atom": -1.129, "structure_is_from": "the Materials Project"}, {"formula": "IrGa2", "space_group": "Cmcm", "share_of_atoms": 0.15, "formation_energy_eV_per_atom": -0.499, "structure_is_from": "the Materials Project"}], "energy_above_that_mixture_meV_per_atom": 73}, "structure": {"cell": {"a": 4.026, "c": 9.904}, "sites": [["Sc", "2g", 0, 0.5, 0.248], ["Ir", "1a", 0, 0, 0], ["Ir", "1b", 0.5, 0.5, 0], ["Ir", "2g", 0, 0.5, 0.6396], ["Ga", "1c", 0.5, 0.5, 0.5], ["Si", "1d", 0, 0, 0.5], ["Si", "2g", 0, 0.5, 0.8704]], "relaxed_in": "r²SCAN", "before_relaxation": {"source": "a calculated one from the Alexandria database", "space_group": "P-4m2", "cell": {"a": 4.059, "c": 9.954}, "sites": [["Sc", "2g", 0, 0.5, 0.2474], ["Ir", "1a", 0, 0, 0], ["Ir", "1b", 0.5, 0.5, 0], ["Ir", "2g", 0, 0.5, 0.639], ["Ga", "1c", 0.5, 0.5, 0.5], ["Si", "1d", 0, 0, 0.5], ["Si", "2g", 0, 0.5, 0.87]]}}, "notes_on_the_results": {"notes": ["No lower state came from starting with parallel or opposed spins."]}, "run_times": {"relaxation_and_ground_state": ["The learned potential PET-MAD, first guess at the structure, which DFT may not use (10 atoms): 9 s on 4 vCPUs (AMD EPYC).", "Our DFT code, r²SCAN single point, 10 runs: from 11 s (10 atoms, 196 k-points, light settings) to 60 s (20 atoms, 98 k-points, spin-polarised, light settings) on 4 vCPUs (Intel Xeon), summing to 4.7 min.", "Our DFT code, r²SCAN single point, 2 runs (20 atoms, 108 k-points, spin-polarised, light settings): 16 to 21 s each on 16 vCPUs (AMD EPYC).", "Our DFT code, r²SCAN relaxation (10 atoms, 256 k-points, 4 steps): 7 s on 16 vCPUs (AMD EPYC).", "Our DFT code, r²SCAN single point with band energies (10 atoms, 294 k-points, bands at 148 k-points): 9 s on 16 vCPUs (AMD EPYC).", "Our DFT code, r²SCAN single point with density of states (10 atoms, 147 k-points, 1,176-point k-mesh for the density of states): 23 s on 4 vCPUs (Intel Xeon).", "Our DFT code, r²SCAN+SOC single point with density of states (10 atoms, 147 k-points, 1,176-point k-mesh for the density of states): 26 s on 16 vCPUs (AMD EPYC).", "Together these used 42 vCPU-minutes."]}}